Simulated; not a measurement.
{"material": "amorphous SiO₂/largely crystalline HfO₂ with an oxide layer of 75% Gd and 25% Th", "family": "dipole layers between amorphous silica and largely crystalline hafnia", "design": {"dopant": "Gd", "codopant": "Th", "share": 25}, "added_cations_1e14_per_cm2": {"Gd": 5.44, "Th": 1.81}, "method": "Learned potentials made this structure. NEP89 quenched the two films, and PET-MAD relaxed them, and then, with every mass set to 25 u, melted the middle of the stack at 5000 K, held it at 3200 K for 4.5 ps, cooled it to 1400 K in 9 ps and then to 100 K, and relaxed it. r²SCAN in VASP at 420 eV (PAW, Γ point, dipole correction) then relaxed it for up to 12 steps, towards 0.12 eV/Å. Atoms tagged 0 stayed where the potentials put them, and those tagged 2 moved as one body. A threshold shift is the vacuum step of a blank, which is the same stack with a layer of HfO₂, less this stack's. The learned potential is poor for open 4f shells, so it melted Y in place of Gd, and only the DFT relaxation tells the two apart. There Gd is trivalent, with its 4f electrons held in the core, so their levels are left out of the gap. Our DFT code has no PAW file of Eu, Gd or Yb with 4f in the core, so VASP calculated these cells. The undoped ones are our DFT code's.", "check_against_measurements": "This method missed its check: for six elements, differences between mean shifts were 0.32 V off, where 0.25 was allowed and predicting no change gives 0.44. That supports a large change's direction, and not its size. The other quantities are unchecked. Measured with Gd alone, in other stacks: about −0.35 V from a cap of unknown dose, though +0.11 V without the gate's silicon overlayer (Caraveo-Frescas et al., Applied Physics Letters, 2012). No measured shift was compared for Th.", "limits": "There is no silicon channel, gate metal or fixed charge, and the layer was put at the interface by hand. The potentials have no explicit long-range electrostatics. PET-MAD's energies favour large dipoles more than r²SCAN's do, so it probably exaggerates differences between layers. The slab's free faces can set its gap. The melt's height is fixed by an assumed volume for each oxide, which the added thickness mostly repeats.", "note": "This is one small glass. Its step scatters from glass to glass by 0.6 to 1.2 V, depending on the layer, so only the mean of many is a prediction. A state's shares are of its weight inside VASP's PAW spheres, and another division would give other shares.", "zero_of_the_shifts": "The blank only adds HfO₂ to HfO₂, which should shift nothing, yet its vacuum step lies 0.26 ± 0.05 V from that of the stack with no layer, for an unknown cause. So the zero of these shifts is unsure by about that much, and those from the blank were mostly more negative than the measured ones.", "threshold_shift_of_all_cells_V": {"mean": -0.355, "standard_error": 0.073, "cells": 128, "mean_from_the_stack_with_no_layer": -0.09}, "r2SCAN": {"vacuum_step_hafnia_less_silica_eV": -0.889, "slab_gap_eV": 3.986, "highest_filled_state_shares": {"O": 0.89, "Si": 0.0, "Hf": 0.02, "Th": 0.06, "Gd": 0.02}, "lowest_empty_state_shares": {"O": 0.18, "Si": 0.01, "Hf": 0.59, "Th": 0.14, "Gd": 0.09}, "threshold_shift_V": -0.699, "largest_force_left_eV_per_angstrom": 0.182, "dopants": {"Gd": {"effective_coordination_number": 5.48, "oxygen_bond_angstrom": 2.317, "share_of_its_oxygens_on_Si": 0.38, "share_of_its_oxygens_on_Hf": 0.54}, "Th": {"effective_coordination_number": 5.52, "oxygen_bond_angstrom": 2.315, "share_of_its_oxygens_on_Si": 0.45, "share_of_its_oxygens_on_Hf": 0.36}}, "Si_O_Si_bridges": 43, "oxygens_on_one_Si": 10, "O_O_bonds": 0}, "structure_from_the_learned_potentials": {"cell_angstrom": [10.5, 10.5, 29.0], "elements": "O Si O O Si O O O O O O O Si Si O O Si Si O O Si O O O O O O Si Si O Si Si O Si Si Si O Si O O O Si Si O O O O O Si Si O O Si Si O O O O O O Si O O O O Si O O O O Si O O O O Hf O O Hf O O O O O O O Hf O O O O O O Hf O O O O Hf O O O Hf Hf O O Hf Hf O O O O O O O O Hf O Hf O Hf Hf O Hf O Hf O Hf O Hf Hf O Hf O O Hf O Hf Hf O O Hf O Hf Th O O Gd O Gd O Th Gd O O O O O O Gd O Gd O O Gd", "tags": "111010100010011100000100100111111011000101011111000100100001010010110010122222112211112221212122112212111122211111121222122221212111212122211211111111111111111111111", "positions_angstrom": [[4.196, 9.622, 10.153], [4.835, 9.201, 11.62], [3.306, 2.598, 9.858], [10.174, 3.996, 5.099], [7.242, 10.489, 13.043], [6.128, 1.006, 5.577], [5.813, 1.704, 10.187], [4.032, 7.667, 8.2], [0.287, 7.834, 7.415], [8.171, 8.088, 7.764], [3.156, 7.401, 14.761], [9.475, 1.37, 5.49], [5.433, 10.312, 6.471], [3.317, 4.14, 9.439], [9.948, 8.591, 9.736], [1.088, 10.092, 11.309], [9.619, 8.668, 8.164], [2.504, 10.096, 6.733], [2.319, 4.42, 5.477], [2.261, 8.677, 5.93], [0.765, 8.012, 5.87], [6.974, 6.514, 9.903], [1.303, 0.606, 6.36], [10.314, 9.224, 5.26], [0.206, 7.679, 12.023], [5.412, 8.695, 6.154], [7.575, 3.194, 5.401], [4.48, 5.976, 11.633], [3.222, 5.809, 14.378], [4.379, 5.147, 10.232], [9.967, 6.359, 12.557], [7.264, 2.185, 10.861], [10.065, 4.026, 9.71], [4.936, 7.294, 6.896], [7.268, 5.446, 11.125], [0.758, 4.048, 10.812], [6.409, 2.52, 7.703], [6.594, 1.3, 8.764], [6.242, 6.45, 7.343], [1.926, 4.786, 9.99], [8.523, 5.543, 8.323], [0.709, 8.631, 10.789], [10.264, 0.127, 6.144], [8.042, 1.464, 9.559], [3.349, 5.629, 12.708], [5.725, 9.13, 16.93], [8.45, 6.13, 12.008], [0.269, 5.015, 12.066], [9.132, 2.937, 5.807], [0.816, 5.0, 5.731], [6.099, 10.469, 7.954], [2.056, 7.967, 10.074], [6.217, 2.586, 6.078], [9.75, 4.507, 8.196], [4.607, 7.594, 11.549], [9.269, 3.171, 7.411], [0.504, 5.069, 7.329], [4.152, 6.164, 6.02], [0.719, 6.55, 5.167], [6.387, 9.593, 11.911], [3.755, 4.588, 6.25], [5.993, 5.529, 12.174], [2.544, 9.824, 8.325], [3.454, 4.271, 7.814], [3.9, 10.039, 12.66], [7.463, 6.754, 8.336], [6.36, 0.111, 14.409], [7.518, 1.456, 12.282], [3.888, 0.28, 6.33], [4.923, 3.544, 5.752], [3.236, 8.664, 9.209], [9.679, 10.195, 7.607], [5.965, 9.764, 19.394], [2.745, 2.451, 21.881], [0.019, 2.442, 22.076], [4.149, 7.692, 22.371], [2.777, 0.694, 23.832], [8.029, 0.694, 23.832], [0.065, 4.232, 18.343], [6.433, 4.192, 16.724], [0.013, 5.939, 22.08], [8.023, 4.193, 23.847], [9.072, 2.606, 18.201], [6.828, 7.353, 19.18], [3.887, 0.814, 20.102], [3.961, 7.723, 20.25], [9.396, 4.189, 22.372], [2.773, 4.191, 23.842], [0.338, 0.688, 23.891], [4.3, 5.988, 18.252], [2.737, 5.937, 21.884], [9.228, 4.161, 20.216], [7.986, 5.937, 21.886], [8.156, 5.974, 19.759], [7.996, 2.453, 21.886], [0.02, 9.437, 22.072], [6.737, 4.384, 19.6], [1.442, 7.678, 19.715], [1.487, 2.442, 23.464], [8.026, 7.69, 23.837], [9.318, 5.884, 18.172], [5.585, 7.697, 23.901], [5.05, 7.931, 18.536], [2.308, 1.741, 16.339], [1.306, 1.893, 14.616], [1.414, 4.208, 19.92], [4.149, 4.193, 22.371], [6.738, 2.445, 23.468], [5.266, 9.442, 22.079], [1.292, 0.132, 16.609], [8.771, 0.685, 20.133], [9.088, 0.792, 15.956], [9.091, 7.705, 20.327], [3.945, 4.071, 20.13], [6.34, 1.985, 18.514], [0.335, 7.69, 23.896], [5.208, 4.088, 18.334], [5.589, 0.693, 23.894], [9.401, 7.688, 22.368], [5.582, 4.193, 23.9], [7.863, 9.257, 19.742], [4.155, 0.695, 22.367], [2.774, 7.69, 23.839], [6.733, 5.942, 23.471], [5.27, 2.446, 22.078], [7.848, 2.565, 19.778], [5.262, 5.945, 22.085], [2.367, 9.372, 19.865], [2.744, 9.441, 21.883], [2.504, 5.972, 19.545], [10.058, 6.529, 16.24], [3.521, 9.366, 18.23], [1.486, 9.438, 23.464], [6.162, 7.849, 14.565], [7.996, 9.44, 21.884], [2.509, 2.447, 19.723], [0.332, 4.189, 23.898], [9.406, 0.69, 22.366], [6.736, 9.442, 23.466], [1.296, 0.571, 19.676], [3.775, 2.512, 18.024], [1.482, 5.937, 23.468], [8.21, 3.872, 14.35], [4.863, 0.55, 18.236], [6.747, 5.606, 14.711], [7.447, 3.828, 10.884], [4.61, 5.195, 14.94], [10.147, 0.597, 18.075], [9.99, 6.16, 14.152], [0.248, 3.856, 14.158], [10.055, 4.232, 16.264], [4.47, 9.229, 14.941], [8.094, 2.787, 16.176], [10.161, 8.455, 15.775], [8.112, 6.806, 16.086], [1.374, 5.718, 17.832], [8.638, 9.484, 17.978], [1.242, 2.523, 17.914], [4.053, 0.72, 16.244], [2.605, 1.12, 11.204], [8.631, 9.834, 13.564], [0.038, 10.354, 14.689], [1.955, 4.927, 14.825], [1.096, 2.698, 11.619], [7.825, 9.054, 15.843]]}, "structure_after_r2SCAN": {"cell_angstrom": [10.5, 10.5, 29.0], "elements": "O Si O O Si O O O O O O O Si Si O O Si Si O O Si O O O O O O Si Si O Si Si O Si Si Si O Si O O O Si Si O O O O O Si Si O O Si Si O O O O O O Si O O O O Si O O O O Si O O O O Hf O O Hf O O O O O O O Hf O O O O O O Hf O O O O Hf O O O Hf Hf O O Hf Hf O O O O O O O O Hf O Hf O Hf Hf O Hf O Hf O Hf O Hf Hf O Hf O O Hf O Hf Hf O O Hf O Hf Th O O Gd O Gd O Th Gd O O O O O O Gd O Gd O O Gd", "tags": "111010100010011100000100100111111011000101011111000100100001010010110010122222112211112221212122112212111122211111121222122221212111212122211211111111111111111111111", "positions_angstrom": [[4.331, 9.592, 10.046], [4.969, 9.192, 11.487], [3.364, 2.659, 10.06], [10.174, 3.996, 5.099], [7.46, 10.386, 12.824], [6.128, 1.006, 5.577], [5.898, 1.716, 10.215], [4.032, 7.667, 8.2], [0.287, 7.834, 7.415], [8.171, 8.088, 7.764], [3.143, 7.311, 14.556], [9.475, 1.37, 5.49], [5.433, 10.312, 6.471], [3.37, 4.133, 9.437], [10.017, 8.687, 9.743], [1.117, 10.113, 11.582], [9.619, 8.668, 8.164], [2.504, 10.096, 6.733], [2.319, 4.42, 5.477], [2.261, 8.677, 5.93], [0.765, 8.012, 5.87], [6.971, 6.523, 9.883], [1.303, 0.606, 6.36], [10.314, 9.224, 5.26], [0.23, 7.75, 12.06], [5.412, 8.695, 6.154], [7.575, 3.194, 5.401], [4.561, 5.974, 11.526], [3.254, 5.719, 14.2], [4.435, 5.208, 10.103], [10.016, 6.361, 12.446], [7.402, 2.167, 10.792], [10.055, 4.012, 9.681], [4.936, 7.294, 6.896], [7.327, 5.413, 11.046], [0.788, 4.085, 10.704], [6.409, 2.52, 7.703], [6.594, 1.3, 8.764], [6.242, 6.45, 7.343], [1.946, 4.79, 9.868], [8.523, 5.543, 8.323], [0.746, 8.723, 10.839], [10.264, 0.127, 6.144], [8.096, 1.445, 9.456], [3.397, 5.558, 12.532], [5.898, 8.939, 16.614], [8.521, 6.135, 11.867], [0.386, 5.12, 11.891], [9.132, 2.937, 5.807], [0.816, 5.0, 5.731], [6.099, 10.469, 7.954], [2.094, 8.074, 10.143], [6.217, 2.586, 6.078], [9.75, 4.507, 8.196], [4.713, 7.586, 11.512], [9.269, 3.171, 7.411], [0.504, 5.069, 7.329], [4.152, 6.164, 6.02], [0.719, 6.55, 5.167], [6.522, 9.592, 11.703], [3.755, 4.588, 6.25], [6.046, 5.453, 12.078], [2.544, 9.824, 8.325], [3.454, 4.271, 7.814], [4.074, 10.001, 12.586], [7.463, 6.754, 8.336], [6.679, 0.059, 14.247], [7.778, 1.383, 12.154], [3.888, 0.28, 6.33], [4.923, 3.544, 5.752], [3.267, 8.691, 9.201], [9.679, 10.195, 7.607], [6.092, 9.504, 19.045], [2.817, 2.211, 21.409], [0.091, 2.203, 21.604], [4.221, 7.452, 21.899], [2.849, 0.454, 23.36], [8.1, 0.454, 23.361], [0.144, 3.933, 17.891], [6.528, 3.951, 16.358], [0.085, 5.699, 21.608], [8.095, 3.953, 23.375], [9.202, 2.312, 17.718], [6.965, 7.111, 18.709], [4.006, 0.568, 19.669], [4.047, 7.512, 19.806], [9.468, 3.95, 21.9], [2.845, 3.951, 23.37], [0.41, 0.448, 23.419], [4.404, 5.761, 17.867], [2.808, 5.697, 21.412], [9.342, 3.89, 19.758], [8.058, 5.697, 21.414], [8.241, 5.724, 19.326], [8.067, 2.213, 21.414], [0.091, 9.197, 21.6], [6.867, 4.126, 19.168], [1.559, 7.477, 19.22], [1.558, 2.202, 22.992], [8.097, 7.45, 23.365], [9.443, 5.609, 17.807], [5.656, 7.457, 23.429], [5.184, 7.701, 18.156], [2.621, 1.576, 15.834], [1.967, 1.725, 13.937], [1.544, 3.954, 19.416], [4.221, 3.954, 21.899], [6.809, 2.205, 22.996], [5.337, 9.202, 21.608], [1.653, -0.063, 15.978], [8.916, 0.448, 19.723], [9.551, 0.707, 15.327], [9.187, 7.473, 19.862], [4.059, 3.827, 19.709], [6.487, 1.724, 18.102], [0.406, 7.451, 23.424], [5.31, 3.863, 17.959], [5.661, 0.454, 23.422], [9.473, 7.448, 21.896], [5.654, 3.953, 23.428], [8.009, 9.046, 19.288], [4.226, 0.455, 21.896], [2.845, 7.45, 23.367], [6.805, 5.702, 23.0], [5.342, 2.206, 21.606], [8.008, 2.296, 19.314], [5.334, 5.705, 21.613], [2.503, 9.153, 19.392], [2.815, 9.201, 21.411], [2.58, 5.752, 19.073], [10.258, 6.324, 15.997], [3.673, 9.139, 17.772], [1.557, 9.198, 22.992], [6.274, 7.695, 14.255], [8.067, 9.201, 21.412], [2.63, 2.212, 19.252], [0.403, 3.949, 23.426], [9.478, 0.45, 21.894], [6.807, 9.202, 22.994], [1.466, 0.364, 19.169], [3.924, 2.297, 17.613], [1.553, 5.697, 22.996], [8.237, 3.687, 13.996], [5.047, 0.304, 17.864], [6.847, 5.447, 14.552], [7.556, 3.807, 10.809], [4.641, 5.114, 14.767], [10.408, 0.363, 17.461], [10.018, 5.993, 13.991], [0.316, 3.672, 13.824], [10.125, 4.015, 15.893], [4.598, 9.045, 14.726], [8.084, 2.383, 15.667], [10.386, 8.254, 15.491], [8.268, 6.648, 15.832], [1.422, 5.528, 17.392], [8.709, 9.423, 17.514], [1.419, 2.31, 17.358], [4.353, 0.582, 15.87], [2.634, 1.306, 11.653], [8.801, 9.559, 13.194], [0.37, 9.928, 14.094], [1.964, 4.834, 14.587], [0.969, 2.76, 11.587], [8.015, 8.837, 15.444]]}, "run_times": ["melt and quench of 2 cells with the learned potential PET-MAD, 64 runs (165 atoms): 2,091 to 6,829 s each on 4 vCPUs (AMD EPYC, Intel Xeon).", "r²SCAN relaxation in VASP, 128 runs (165 atoms): 1,042 to 4,880 s each on 16 vCPUs (AMD EPYC, Intel Xeon).", "HSE06 single point in VASP, 4 runs (165 atoms): 1,781 to 2,546 s each on 16 vCPUs (AMD EPYC)."]}